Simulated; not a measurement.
{"material": "amorphous Sc₀.₈Hf₀.₂O₀.₉₇N₀.₄₂ on 4H-SiC", "family": "amorphous insulators on GaN and silicon carbide", "design": {"channel": "4H-SiC", "host": "Sc", "guest": "Hf", "share": 0.2, "nitrogen": 0.3}, "what": "one periodic stack of amorphous Sc₀.₈Hf₀.₂O₀.₉₇N₀.₄₂ and 4H-SiC(0001), with two interfaces", "formula": "Hf9Sc36C120H24N22O51Si120", "method": "Quenched from the melt with the learned potential PET-MAD, and partly relaxed in r²SCAN with the channel's inner planes held. The barriers use this stack's line-up, HSE06 edges for the channel, and dielectric-dependent PBE0 edges for the vibrating glass. The channel is two mirrored halves, whose backs are capped with hydrogen and face each other across a gap.", "check_against_measurements": {"summary": "Barriers for holes were compared with 18 photoemission values from three groups, mostly of simple oxides on GaN. A change of insulator within one group's values was 0.63 eV off, against 1.03 eV for predicting no change, but among the metal oxides alone it was hardly better than predicting no change. Barriers for electrons failed the same check (1.6 eV off, no better than no change), and oxynitrides, the interface's own dipole and the other properties are unchecked.", "properties": {"barrier for holes": {"bar": "missed, with an error in a change of 0.63 eV, where 0.5 was allowed and predicting no change gives 1.03", "least_change_taken_as_resolved": "0.65 eV"}}, "failed": {"barrier for electrons": "an error in a change of 1.63 eV, against a bar of 0.50 and 1.60 for predicting no change"}}, "known_limit": "Against 12 measured cases on GaN and SiC, ten of this method's conduction edges were within about 0.8 eV, as often high as low. MgO's was about 3 eV too low, and that of an oxide of Al and Ti 1.5 eV too high. So a change in the barrier for electrons between insulators was no better than predicting none.", "caveats": ["By our own rule, a cell is partly crystallised if its cations' strongest Bragg peak is over half a perfect crystal's. Glassy ones have 0.15 to 0.4 of it, and some lie between.", "The hybrid's gaps of these glasses can miss those of real films by about 2 eV either way. Silica's is 9.9 eV against a measured 8.9 (Afanas'ev and Stesmans, 2000), and MgO's barriers on GaN are 2.3 eV for holes and 0.1 for electrons, against a measured 1.2 and 2.8 (Supardan and colleagues, 2019)."], "quench_ps": 13.8, "partly_crystallised": false, "strongest_bragg_peak_of_the_cations": 0.214, "barriers_ev": {"electrons": -0.233, "holes": 1.168}, "r2scan_gap_at_one_k_point_ev": 1.83, "largest_force_left_ev_angstrom": 0.452, "structure_from_learned_potential": {"lattice_angstrom": [[9.228, 5.328, 0.0], [-9.228, 5.328, 0.0], [0.0, 0.0, 46.444]], "sites_fractional": [["Si", 0.0017, 0.5013, 0.5889], ["Si", 0.1639, 0.8318, 0.5891], ["Si", 0.0051, 0.0018, 0.5895], ["Si", 0.1697, 0.3364, 0.5897], ["Si", 0.3379, 0.6707, 0.5901], ["Si", 0.336, 0.1708, 0.5902], ["Si", 0.5037, 0.5028, 0.5923], ["Si", 0.6715, 0.8366, 0.5907], ["Si", 0.5045, 0.0035, 0.5891], ["Si", 0.6712, 0.3355, 0.5905], ["Si", 0.8375, 0.6689, 0.5908], ["Si", 0.8344, 0.1706, 0.589], ["C", 0.1696, 0.6679, 0.5764], ["C", 0.3342, 0.0014, 0.5771], ["C", 0.1709, 0.1708, 0.5764], ["C", 0.3368, 0.5031, 0.5768], ["C", 0.5033, 0.836, 0.5766], ["C", 0.5038, 0.336, 0.5776], ["C", 0.6697, 0.668, 0.5775], ["C", 0.8369, 0.0041, 0.5764], ["C", 0.6687, 0.1696, 0.5758], ["C", 0.8351, 0.5016, 0.5764], ["C", 0.0006, 0.8336, 0.5756], ["C", 0.0024, 0.3349, 0.5763], ["Si", 0.1672, 0.6668, 0.5357], ["Si", 0.3332, 0.0004, 0.536], ["Si", 0.1676, 0.1676, 0.5358], ["Si", 0.3343, 0.5006, 0.5361], ["Si", 0.5005, 0.8335, 0.5359], ["Si", 0.5007, 0.3341, 0.5364], ["Si", 0.6671, 0.6667, 0.5365], ["Si", 0.8337, 0.0005, 0.5359], ["Si", 0.6669, 0.1672, 0.5355], ["Si", 0.8332, 0.5003, 0.5359], ["Si", 0.9995, 0.833, 0.5356], ["Si", 0.0005, 0.3333, 0.5356], ["C", 0.1667, 0.5, 0.5224], ["C", 0.3333, 0.8333, 0.5224], ["C", 0.1667, 1.0, 0.5224], ["C", 0.3333, 0.3333, 0.5224], ["C", 0.5, 0.6667, 0.5224], ["C", 0.5, 0.1667, 0.5224], ["C", 0.6667, 0.5, 0.5224], ["C", 0.8333, 0.8333, 0.5224], ["C", 0.6667, 1.0, 0.5224], ["C", 0.8333, 0.3333, 0.5224], ["C", 0.0, 0.6667, 0.5224], ["C", 0.0, 0.1667, 0.5224], ["Si", 0.1667, 0.5, 0.4816], ["Si", 0.3333, 0.8333, 0.4816], ["Si", 0.1667, 1.0, 0.4816], ["Si", 0.3333, 0.3333, 0.4816], ["Si", 0.5, 0.6667, 0.4816], ["Si", 0.5, 0.1667, 0.4816], ["Si", 0.6667, 0.5, 0.4816], ["Si", 0.8333, 0.8333, 0.4816], ["Si", 0.6667, 1.0, 0.4816], ["Si", 0.8333, 0.3333, 0.4816], ["Si", 0.0, 0.6667, 0.4816], ["Si", 0.0, 0.1667, 0.4816], ["C", 0.1667, 0.6667, 0.468], ["C", 0.3333, 0.0, 0.468], ["C", 0.1667, 0.1667, 0.468], ["C", 0.3333, 0.5, 0.468], ["C", 0.5, 0.8333, 0.468], ["C", 0.5, 0.3333, 0.468], ["C", 0.6667, 0.6667, 0.468], ["C", 0.8333, 0.0, 0.468], ["C", 0.6667, 0.1667, 0.468], ["C", 0.8333, 0.5, 0.468], ["C", 0.0, 0.8333, 0.468], ["C", 0.0, 0.3333, 0.468], ["Si", 0.1667, 0.6667, 0.4274], ["Si", 0.3333, 0.0, 0.4274], ["Si", 0.1667, 0.1667, 0.4274], ["Si", 0.3333, 0.5, 0.4274], ["Si", 0.5, 0.8333, 0.4274], ["Si", 0.5, 0.3333, 0.4274], ["Si", 0.6667, 0.6667, 0.4274], ["Si", 0.8333, 0.0, 0.4274], ["Si", 0.6667, 0.1667, 0.4274], ["Si", 0.8333, 0.5, 0.4274], ["Si", 0.0, 0.8333, 0.4274], ["Si", 0.0, 0.3333, 0.4274], ["C", 1.0, 0.5, 0.414], ["C", 0.1667, 0.8333, 0.414], ["C", 0.0, 0.0, 0.414], ["C", 0.1667, 0.3333, 0.414], ["C", 0.3333, 0.6667, 0.414], ["C", 0.3333, 0.1667, 0.414], ["C", 0.5, 0.5, 0.414], ["C", 0.6667, 0.8333, 0.414], ["C", 0.5, 1.0, 0.414], ["C", 0.6667, 0.3333, 0.414], ["C", 0.8333, 0.6667, 0.414], ["C", 0.8333, 0.1667, 0.414], ["Si", 1.0, 0.5, 0.3732], ["Si", 0.1667, 0.8333, 0.3732], ["Si", 0.0, 0.0, 0.3732], ["Si", 0.1667, 0.3333, 0.3732], ["Si", 0.3333, 0.6667, 0.3732], ["Si", 0.3333, 0.1667, 0.3732], ["Si", 0.5, 0.5, 0.3732], ["Si", 0.6667, 0.8333, 0.3732], ["Si", 0.5, 1.0, 0.3732], ["Si", 0.6667, 0.3333, 0.3732], ["Si", 0.8333, 0.6667, 0.3732], ["Si", 0.8333, 0.1667, 0.3732], ["C", 0.1667, 0.6667, 0.3596], ["C", 0.3333, 0.0, 0.3596], ["C", 0.1667, 0.1667, 0.3596], ["C", 0.3333, 0.5, 0.3596], ["C", 0.5, 0.8333, 0.3596], ["C", 0.5, 0.3333, 0.3596], ["C", 0.6667, 0.6667, 0.3596], ["C", 0.8333, 0.0, 0.3596], ["C", 0.6667, 0.1667, 0.3596], ["C", 0.8333, 0.5, 0.3596], ["C", 0.0, 0.8333, 0.3596], ["C", 0.0, 0.3333, 0.3596], ["H", 0.1667, 0.6667, 0.3366], ["H", 0.3333, 0.0, 0.3366], ["H", 0.1667, 0.1667, 0.3366], ["H", 0.3333, 0.5, 0.3366], ["H", 0.5, 0.8333, 0.3366], ["H", 0.5, 0.3333, 0.3366], ["H", 0.6667, 0.6667, 0.3366], ["H", 0.8333, 0.0, 0.3366], ["H", 0.6667, 0.1667, 0.3366], ["H", 0.8333, 0.5, 0.3366], ["H", 0.0, 0.8333, 0.3366], ["H", 0.0, 0.3333, 0.3366], ["Si", 0.9984, 0.5025, 0.999], ["Si", 0.1634, 0.834, 0.0003], ["Si", 0.9984, 0.0033, 0.9986], ["Si", 0.1684, 0.3382, 0.9993], ["Si", 0.3309, 0.67, 0.0], ["Si", 0.3321, 0.1642, 0.0005], ["Si", 0.4975, 0.5014, 0.0014], ["Si", 0.6622, 0.8339, 0.0005], ["Si", 0.4984, 0.0011, 0.9985], ["Si", 0.6644, 0.3336, 0.0007], ["Si", 0.8314, 0.6716, 0.9989], ["Si", 0.8329, 0.1682, 0.9994], ["C", 0.163, 0.6675, 0.0134], ["C", 0.3317, 0.9989, 0.0137], ["C", 0.1653, 0.1684, 0.0125], ["C", 0.3321, 0.5028, 0.014], ["C", 0.4979, 0.8358, 0.0134], ["C", 0.4977, 0.3332, 0.0136], ["C", 0.665, 0.6679, 0.0138], ["C", 0.8325, 0.0012, 0.013], ["C", 0.6654, 0.1672, 0.0131], ["C", 0.832, 0.503, 0.0129], ["C", 0.9981, 0.8369, 0.0129], ["C", 0.0004, 0.3364, 0.0127], ["Si", 0.1658, 0.6666, 0.0541], ["Si", 0.3332, 0.9995, 0.0542], ["Si", 0.166, 0.1666, 0.0538], ["Si", 0.3329, 0.5005, 0.0543], ["Si", 0.4996, 0.834, 0.054], ["Si", 0.4996, 0.3331, 0.0544], ["Si", 0.6666, 0.667, 0.0543], ["Si", 0.8335, 0.0003, 0.0539], ["Si", 0.6663, 0.1664, 0.0539], ["Si", 0.8334, 0.5007, 0.0539], ["Si", 0.9995, 0.8342, 0.0539], ["Si", 0.0002, 0.3342, 0.0537], ["C", 0.1667, 0.5, 0.0676], ["C", 0.3333, 0.8333, 0.0676], ["C", 0.1667, 1.0, 0.0676], ["C", 0.3333, 0.3333, 0.0676], ["C", 0.5, 0.6667, 0.0676], ["C", 0.5, 0.1667, 0.0676], ["C", 0.6667, 0.5, 0.0676], ["C", 0.8333, 0.8333, 0.0676], ["C", 0.6667, 1.0, 0.0676], ["C", 0.8333, 0.3333, 0.0676], ["C", 0.0, 0.6667, 0.0676], ["C", 0.0, 0.1667, 0.0676], ["Si", 0.1667, 0.5, 0.1084], ["Si", 0.3333, 0.8333, 0.1084], ["Si", 0.1667, 1.0, 0.1084], ["Si", 0.3333, 0.3333, 0.1084], ["Si", 0.5, 0.6667, 0.1084], ["Si", 0.5, 0.1667, 0.1084], ["Si", 0.6667, 0.5, 0.1084], ["Si", 0.8333, 0.8333, 0.1084], ["Si", 0.6667, 1.0, 0.1084], ["Si", 0.8333, 0.3333, 0.1084], ["Si", 0.0, 0.6667, 0.1084], ["Si", 0.0, 0.1667, 0.1084], ["C", 0.1667, 0.6667, 0.122], ["C", 0.3333, 0.0, 0.122], ["C", 0.1667, 0.1667, 0.122], ["C", 0.3333, 0.5, 0.122], ["C", 0.5, 0.8333, 0.122], ["C", 0.5, 0.3333, 0.122], ["C", 0.6667, 0.6667, 0.122], ["C", 0.8333, 0.0, 0.122], ["C", 0.6667, 0.1667, 0.122], ["C", 0.8333, 0.5, 0.122], ["C", 0.0, 0.8333, 0.122], ["C", 0.0, 0.3333, 0.122], ["Si", 0.1667, 0.6667, 0.1626], ["Si", 0.3333, 0.0, 0.1626], ["Si", 0.1667, 0.1667, 0.1626], ["Si", 0.3333, 0.5, 0.1626], ["Si", 0.5, 0.8333, 0.1626], ["Si", 0.5, 0.3333, 0.1626], ["Si", 0.6667, 0.6667, 0.1626], ["Si", 0.8333, 0.0, 0.1626], ["Si", 0.6667, 0.1667, 0.1626], ["Si", 0.8333, 0.5, 0.1626], ["Si", 0.0, 0.8333, 0.1626], ["Si", 0.0, 0.3333, 0.1626], ["C", 1.0, 0.5, 0.1761], ["C", 0.1667, 0.8333, 0.1761], ["C", 0.0, 0.0, 0.1761], ["C", 0.1667, 0.3333, 0.1761], ["C", 0.3333, 0.6667, 0.1761], ["C", 0.3333, 0.1667, 0.1761], ["C", 0.5, 0.5, 0.1761], ["C", 0.6667, 0.8333, 0.1761], ["C", 0.5, 1.0, 0.1761], ["C", 0.6667, 0.3333, 0.1761], ["C", 0.8333, 0.6667, 0.1761], ["C", 0.8333, 0.1667, 0.1761], ["Si", 1.0, 0.5, 0.2169], ["Si", 0.1667, 0.8333, 0.2169], ["Si", 0.0, 0.0, 0.2169], ["Si", 0.1667, 0.3333, 0.2169], ["Si", 0.3333, 0.6667, 0.2169], ["Si", 0.3333, 0.1667, 0.2169], ["Si", 0.5, 0.5, 0.2169], ["Si", 0.6667, 0.8333, 0.2169], ["Si", 0.5, 1.0, 0.2169], ["Si", 0.6667, 0.3333, 0.2169], ["Si", 0.8333, 0.6667, 0.2169], ["Si", 0.8333, 0.1667, 0.2169], ["C", 0.1667, 0.6667, 0.2304], ["C", 0.3333, 0.0, 0.2304], ["C", 0.1667, 0.1667, 0.2304], ["C", 0.3333, 0.5, 0.2304], ["C", 0.5, 0.8333, 0.2304], ["C", 0.5, 0.3333, 0.2304], ["C", 0.6667, 0.6667, 0.2304], ["C", 0.8333, 0.0, 0.2304], ["C", 0.6667, 0.1667, 0.2304], ["C", 0.8333, 0.5, 0.2304], ["C", 0.0, 0.8333, 0.2304], ["C", 0.0, 0.3333, 0.2304], ["H", 0.1667, 0.6667, 0.2535], ["H", 0.3333, 0.0, 0.2535], ["H", 0.1667, 0.1667, 0.2535], ["H", 0.3333, 0.5, 0.2535], ["H", 0.5, 0.8333, 0.2535], ["H", 0.5, 0.3333, 0.2535], ["H", 0.6667, 0.6667, 0.2535], ["H", 0.8333, 0.0, 0.2535], ["H", 0.6667, 0.1667, 0.2535], ["H", 0.8333, 0.5, 0.2535], ["H", 0.0, 0.8333, 0.2535], ["H", 0.0, 0.3333, 0.2535], ["O", 0.0532, 0.5303, 0.6802], ["Sc", 0.9987, 0.8432, 0.6535], ["Sc", 0.2289, 0.6437, 0.8797], ["Sc", 0.2978, 0.5903, 0.812], ["Sc", 0.113, 0.4494, 0.718], ["O", 0.5086, 0.0178, 0.6245], ["N", 0.3974, 0.0825, 0.8138], ["O", 0.7857, 0.2274, 0.9036], ["Sc", 0.1035, 0.2682, 0.7711], ["N", 0.198, 0.915, 0.751], ["O", 0.1726, 0.3447, 0.6256], ["Sc", 0.8696, 0.9206, 0.8286], ["O", 0.6428, 0.6491, 0.9141], ["N", 0.061, 0.9051, 0.8406], ["Sc", 0.6098, 0.8266, 0.7806], ["Hf", 0.0534, 0.7173, 0.8288], ["Sc", 0.6425, 0.5943, 0.8215], ["N", 0.494, 0.5004, 0.6292], ["O", 0.7528, 0.3438, 0.6806], ["Sc", 0.3535, 0.5327, 0.9416], ["O", 0.9049, 0.1157, 0.8489], ["O", 0.6639, 0.8336, 0.9654], ["O", 0.6655, 0.3385, 0.9648], ["O", 0.383, 0.6516, 0.9047], ["N", 0.3049, 0.7486, 0.7171], ["Sc", 0.1754, 0.5156, 0.6494], ["O", 0.6879, 0.3342, 0.626], ["O", 0.3243, 0.666, 0.9654], ["N", 0.7152, 0.2242, 0.8458], ["O", 0.8949, 0.6627, 0.6824], ["N", 0.8136, 0.5004, 0.9125], ["Sc", 0.8397, 0.4004, 0.8762], ["N", 0.0508, 0.3691, 0.8053], ["Sc", 0.9754, 0.8519, 0.7684], ["N", 0.2545, 0.0769, 0.9093], ["N", 0.6761, 0.8445, 0.6273], ["O", 0.2183, 0.231, 0.8483], ["O", 0.9618, 0.2839, 0.7423], ["Sc", 0.0003, 0.6706, 0.9358], ["Sc", 0.7633, 0.6213, 0.8824], ["Sc", 0.6618, 0.5048, 0.9423], ["O", 0.8791, 0.5789, 0.8502], ["Sc", 0.5198, 0.6795, 0.6507], ["Hf", 0.7328, 0.0763, 0.8752], ["Hf", 0.4442, 0.4517, 0.7694], ["N", 0.3006, 0.4821, 0.6799], ["N", 0.2575, 0.4714, 0.7524], ["O", 0.7953, 0.7733, 0.7964], ["Sc", 0.4221, 0.6131, 0.7148], ["O", 0.0039, 0.4976, 0.6242], ["N", 0.8303, 0.6827, 0.9615], ["Sc", 0.327, 0.9946, 0.6447], ["Sc", 0.232, 0.7402, 0.7582], ["O", 0.3411, 0.673, 0.6261], ["O", 0.7178, 0.7562, 0.8547], ["O", 0.1852, 0.3458, 0.9639], ["Sc", 0.8203, 0.3222, 0.9423], ["O", 0.9266, 0.955, 0.6795], ["O", 0.3358, 0.1721, 0.6265], ["O", 0.3009, 0.5061, 0.8516], ["O", 0.0322, 0.5685, 0.738], ["Sc", 0.3753, 0.379, 0.8736], ["Sc", 0.2039, 0.1874, 0.9388], ["Hf", 0.6662, 0.1728, 0.6568], ["Sc", 0.0862, 0.7042, 0.7023], ["O", 0.9325, 0.8137, 0.9066], ["N", 0.4899, 0.6124, 0.7991], ["O", 0.3992, 0.802, 0.7875], ["O", 0.0194, 0.0455, 0.7919], ["O", 0.9952, 0.008, 0.9617], ["N", 0.5766, 0.439, 0.8581], ["Sc", 0.9527, 0.4515, 0.7748], ["Sc", 0.5739, 0.7583, 0.8872], ["O", 0.1581, 0.8295, 0.6245], ["O", 0.3276, 0.1496, 0.9651], ["N", 0.5079, 0.1282, 0.7388], ["N", 0.246, 0.7323, 0.8372], ["O", 0.8268, 0.1743, 0.6251], ["Sc", 0.0917, 0.327, 0.8481], ["Sc", 0.8595, 0.5037, 0.6531], ["O", 0.855, 0.6663, 0.6261], ["O", 0.677, 0.9646, 0.8132], ["N", 0.6884, 0.9666, 0.7457], ["O", 0.1559, 0.8299, 0.9646], ["Hf", 0.814, 0.8533, 0.9386], ["N", 0.5432, 0.5215, 0.7327], ["Sc", 0.2023, 0.095, 0.8192], ["O", 0.312, 0.3658, 0.9136], ["Hf", 0.8495, 0.013, 0.6452], ["O", 0.7432, 0.9361, 0.9048], ["O", 0.4745, 0.0808, 0.676], ["O", 0.0145, 0.6694, 0.7872], ["Hf", 0.7707, 0.925, 0.7098], ["O", 0.5331, 0.9087, 0.8666], ["Sc", 0.7218, 0.6272, 0.7102], ["Sc", 0.7127, 0.1647, 0.7418], ["O", 0.5872, 0.4173, 0.796], ["N", 0.622, 0.7374, 0.6921], ["O", 0.9878, 0.5031, 0.9629], ["Sc", 0.4454, 0.9211, 0.8267], ["O", 0.4882, 0.0025, 0.9636], ["N", 0.1732, 0.772, 0.9043], ["O", 0.4957, 0.4998, 0.9658], ["O", 0.1868, 0.8981, 0.6798], ["Hf", 0.1216, 0.9109, 0.8865], ["Sc", 0.5737, 0.2864, 0.8284], ["Sc", 0.81, 0.1824, 0.8128], ["O", 0.2869, 0.2342, 0.7763], ["Hf", 0.3677, 0.0957, 0.769], ["O", 0.0444, 0.445, 0.8748], ["Sc", 0.3313, 0.3442, 0.6505], ["Sc", 0.3666, 0.9674, 0.7113], ["N", 0.011, 0.0007, 0.6256], ["Sc", 0.3213, 0.9689, 0.9394], ["O", 0.7541, 0.0714, 0.6808], ["O", 0.7625, 0.2774, 0.7804], ["O", 0.8356, 0.1762, 0.9646], ["O", 0.8578, 0.8106, 0.733]]}, "structure_after_r2scan": {"lattice_angstrom": [[9.228, 5.328, 0.0], [-9.228, 5.328, 0.0], [0.0, 0.0, 46.444]], "sites_fractional": [["Si", 0.9992, 0.4996, 0.5889], ["Si", 0.1623, 0.8302, 0.5893], ["Si", 0.0044, 0.0004, 0.59], ["Si", 0.167, 0.3348, 0.5895], ["Si", 0.335, 0.6687, 0.5902], ["Si", 0.3344, 0.1692, 0.5905], ["Si", 0.5004, 0.5004, 0.5924], ["Si", 0.6695, 0.8347, 0.5905], ["Si", 0.502, 0.0019, 0.5891], ["Si", 0.6691, 0.3337, 0.5904], ["Si", 0.8355, 0.6667, 0.5907], ["Si", 0.8326, 0.1694, 0.589], ["C", 0.1676, 0.6666, 0.5766], ["C", 0.3323, 0.0001, 0.5772], ["C", 0.1695, 0.1694, 0.5766], ["C", 0.3345, 0.5017, 0.5769], ["C", 0.5012, 0.8344, 0.5769], ["C", 0.5019, 0.3343, 0.5778], ["C", 0.6677, 0.6661, 0.5776], ["C", 0.8359, 0.0029, 0.5767], ["C", 0.6669, 0.1678, 0.5759], ["C", 0.8333, 0.5001, 0.5764], ["C", 0.9992, 0.8323, 0.5759], ["C", 0.0003, 0.3336, 0.5763], ["Si", 0.1669, 0.6665, 0.5358], ["Si", 0.3328, 0.0002, 0.536], ["Si", 0.1673, 0.1672, 0.5359], ["Si", 0.3339, 0.5004, 0.5362], ["Si", 0.5001, 0.8331, 0.536], ["Si", 0.5004, 0.3338, 0.5364], ["Si", 0.6667, 0.6661, 0.5365], ["Si", 0.8337, 0.0003, 0.536], ["Si", 0.6667, 0.1669, 0.5355], ["Si", 0.8329, 0.5, 0.5358], ["Si", 0.9994, 0.8328, 0.5357], ["Si", 0.0, 0.3331, 0.5356], ["C", 0.1667, 0.5, 0.5224], ["C", 0.3333, 0.8333, 0.5224], ["C", 0.1667, 1.0, 0.5224], ["C", 0.3333, 0.3333, 0.5224], ["C", 0.5, 0.6667, 0.5224], ["C", 0.5, 0.1667, 0.5224], ["C", 0.6667, 0.5, 0.5224], ["C", 0.8333, 0.8333, 0.5224], ["C", 0.6667, 1.0, 0.5224], ["C", 0.8333, 0.3333, 0.5224], ["C", 0.0, 0.6667, 0.5224], ["C", 0.0, 0.1667, 0.5224], ["Si", 0.1667, 0.5, 0.4816], ["Si", 0.3333, 0.8333, 0.4816], ["Si", 0.1667, 1.0, 0.4816], ["Si", 0.3333, 0.3333, 0.4816], ["Si", 0.5, 0.6667, 0.4816], ["Si", 0.5, 0.1667, 0.4816], ["Si", 0.6667, 0.5, 0.4816], ["Si", 0.8333, 0.8333, 0.4816], ["Si", 0.6667, 1.0, 0.4816], ["Si", 0.8333, 0.3333, 0.4816], ["Si", 0.0, 0.6667, 0.4816], ["Si", 0.0, 0.1667, 0.4816], ["C", 0.1667, 0.6667, 0.468], ["C", 0.3333, 0.0, 0.468], ["C", 0.1667, 0.1667, 0.468], ["C", 0.3333, 0.5, 0.468], ["C", 0.5, 0.8333, 0.468], ["C", 0.5, 0.3333, 0.468], ["C", 0.6667, 0.6667, 0.468], ["C", 0.8333, 0.0, 0.468], ["C", 0.6667, 0.1667, 0.468], ["C", 0.8333, 0.5, 0.468], ["C", 0.0, 0.8333, 0.468], ["C", 0.0, 0.3333, 0.468], ["Si", 0.1667, 0.6667, 0.4274], ["Si", 0.3333, 0.0, 0.4274], ["Si", 0.1667, 0.1667, 0.4274], ["Si", 0.3333, 0.5, 0.4274], ["Si", 0.5, 0.8333, 0.4274], ["Si", 0.5, 0.3333, 0.4274], ["Si", 0.6667, 0.6667, 0.4274], ["Si", 0.8333, 0.0, 0.4274], ["Si", 0.6667, 0.1667, 0.4274], ["Si", 0.8333, 0.5, 0.4274], ["Si", 0.0, 0.8333, 0.4274], ["Si", 0.0, 0.3333, 0.4274], ["C", 1.0, 0.5, 0.414], ["C", 0.1667, 0.8333, 0.414], ["C", 0.0, 0.0, 0.414], ["C", 0.1667, 0.3333, 0.414], ["C", 0.3333, 0.6667, 0.414], ["C", 0.3333, 0.1667, 0.414], ["C", 0.5, 0.5, 0.414], ["C", 0.6667, 0.8333, 0.414], ["C", 0.5, 1.0, 0.414], ["C", 0.6667, 0.3333, 0.414], ["C", 0.8333, 0.6667, 0.414], ["C", 0.8333, 0.1667, 0.414], ["Si", 1.0, 0.5, 0.3732], ["Si", 0.1667, 0.8333, 0.3732], ["Si", 0.0, 0.0, 0.3732], ["Si", 0.1667, 0.3333, 0.3732], ["Si", 0.3333, 0.6667, 0.3732], ["Si", 0.3333, 0.1667, 0.3732], ["Si", 0.5, 0.5, 0.3732], ["Si", 0.6667, 0.8333, 0.3732], ["Si", 0.5, 1.0, 0.3732], ["Si", 0.6667, 0.3333, 0.3732], ["Si", 0.8333, 0.6667, 0.3732], ["Si", 0.8333, 0.1667, 0.3732], ["C", 0.1667, 0.6667, 0.3596], ["C", 0.3333, 0.0, 0.3596], ["C", 0.1667, 0.1667, 0.3596], ["C", 0.3333, 0.5, 0.3596], ["C", 0.5, 0.8333, 0.3596], ["C", 0.5, 0.3333, 0.3596], ["C", 0.6667, 0.6667, 0.3596], ["C", 0.8333, 0.0, 0.3596], ["C", 0.6667, 0.1667, 0.3596], ["C", 0.8333, 0.5, 0.3596], ["C", 0.0, 0.8333, 0.3596], ["C", 0.0, 0.3333, 0.3596], ["H", 0.1667, 0.6667, 0.3366], ["H", 0.3333, 0.0, 0.3366], ["H", 0.1667, 0.1667, 0.3366], ["H", 0.3333, 0.5, 0.3366], ["H", 0.5, 0.8333, 0.3366], ["H", 0.5, 0.3333, 0.3366], ["H", 0.6667, 0.6667, 0.3366], ["H", 0.8333, 0.0, 0.3366], ["H", 0.6667, 0.1667, 0.3366], ["H", 0.8333, 0.5, 0.3366], ["H", 0.0, 0.8333, 0.3366], ["H", 0.0, 0.3333, 0.3366], ["Si", 0.998, 0.4977, 0.9995], ["Si", 0.163, 0.8301, 0.0011], ["Si", 0.9989, 0.9995, 0.9988], ["Si", 0.1679, 0.3321, 0.9989], ["Si", 0.332, 0.6655, 0.9993], ["Si", 0.3324, 0.1602, 0.0004], ["Si", 0.4975, 0.4987, 0.0014], ["Si", 0.6646, 0.8317, 0.0001], ["Si", 0.4994, 0.9976, 0.9989], ["Si", 0.6643, 0.3306, 0.0011], ["Si", 0.8312, 0.667, 0.9991], ["Si", 0.8328, 0.1646, 0.9998], ["C", 0.1643, 0.6638, 0.0132], ["C", 0.3321, 0.9956, 0.0139], ["C", 0.1658, 0.1646, 0.0125], ["C", 0.3313, 0.4985, 0.0137], ["C", 0.4988, 0.8318, 0.0131], ["C", 0.4975, 0.3305, 0.0135], ["C", 0.665, 0.6652, 0.0137], ["C", 0.8332, 0.9986, 0.0131], ["C", 0.6655, 0.1646, 0.0134], ["C", 0.8322, 0.4996, 0.0132], ["C", 0.9977, 0.8334, 0.0132], ["C", 0.0011, 0.3326, 0.0127], ["Si", 0.1662, 0.6658, 0.054], ["Si", 0.3332, 0.999, 0.0542], ["Si", 0.166, 0.166, 0.0537], ["Si", 0.3327, 0.4998, 0.0541], ["Si", 0.4997, 0.833, 0.0538], ["Si", 0.4994, 0.3326, 0.0543], ["Si", 0.6665, 0.6665, 0.0542], ["Si", 0.8335, 0.9998, 0.0539], ["Si", 0.6663, 0.1659, 0.054], ["Si", 0.8334, 0.5003, 0.0539], ["Si", 0.9992, 0.8335, 0.054], ["Si", 0.0006, 0.3335, 0.0537], ["C", 0.1667, 0.5, 0.0676], ["C", 0.3333, 0.8333, 0.0676], ["C", 0.1667, 1.0, 0.0676], ["C", 0.3333, 0.3333, 0.0676], ["C", 0.5, 0.6667, 0.0676], ["C", 0.5, 0.1667, 0.0676], ["C", 0.6667, 0.5, 0.0676], ["C", 0.8333, 0.8333, 0.0676], ["C", 0.6667, 1.0, 0.0676], ["C", 0.8333, 0.3333, 0.0676], ["C", 0.0, 0.6667, 0.0676], ["C", 0.0, 0.1667, 0.0676], ["Si", 0.1667, 0.5, 0.1084], ["Si", 0.3333, 0.8333, 0.1084], ["Si", 0.1667, 1.0, 0.1084], ["Si", 0.3333, 0.3333, 0.1084], ["Si", 0.5, 0.6667, 0.1084], ["Si", 0.5, 0.1667, 0.1084], ["Si", 0.6667, 0.5, 0.1084], ["Si", 0.8333, 0.8333, 0.1084], ["Si", 0.6667, 1.0, 0.1084], ["Si", 0.8333, 0.3333, 0.1084], ["Si", 0.0, 0.6667, 0.1084], ["Si", 0.0, 0.1667, 0.1084], ["C", 0.1667, 0.6667, 0.122], ["C", 0.3333, 0.0, 0.122], ["C", 0.1667, 0.1667, 0.122], ["C", 0.3333, 0.5, 0.122], ["C", 0.5, 0.8333, 0.122], ["C", 0.5, 0.3333, 0.122], ["C", 0.6667, 0.6667, 0.122], ["C", 0.8333, 0.0, 0.122], ["C", 0.6667, 0.1667, 0.122], ["C", 0.8333, 0.5, 0.122], ["C", 0.0, 0.8333, 0.122], ["C", 0.0, 0.3333, 0.122], ["Si", 0.1667, 0.6667, 0.1626], ["Si", 0.3333, 0.0, 0.1626], ["Si", 0.1667, 0.1667, 0.1626], ["Si", 0.3333, 0.5, 0.1626], ["Si", 0.5, 0.8333, 0.1626], ["Si", 0.5, 0.3333, 0.1626], ["Si", 0.6667, 0.6667, 0.1626], ["Si", 0.8333, 0.0, 0.1626], ["Si", 0.6667, 0.1667, 0.1626], ["Si", 0.8333, 0.5, 0.1626], ["Si", 0.0, 0.8333, 0.1626], ["Si", 0.0, 0.3333, 0.1626], ["C", 1.0, 0.5, 0.1761], ["C", 0.1667, 0.8333, 0.1761], ["C", 0.0, 0.0, 0.1761], ["C", 0.1667, 0.3333, 0.1761], ["C", 0.3333, 0.6667, 0.1761], ["C", 0.3333, 0.1667, 0.1761], ["C", 0.5, 0.5, 0.1761], ["C", 0.6667, 0.8333, 0.1761], ["C", 0.5, 1.0, 0.1761], ["C", 0.6667, 0.3333, 0.1761], ["C", 0.8333, 0.6667, 0.1761], ["C", 0.8333, 0.1667, 0.1761], ["Si", 1.0, 0.5, 0.2169], ["Si", 0.1667, 0.8333, 0.2169], ["Si", 0.0, 0.0, 0.2169], ["Si", 0.1667, 0.3333, 0.2169], ["Si", 0.3333, 0.6667, 0.2169], ["Si", 0.3333, 0.1667, 0.2169], ["Si", 0.5, 0.5, 0.2169], ["Si", 0.6667, 0.8333, 0.2169], ["Si", 0.5, 1.0, 0.2169], ["Si", 0.6667, 0.3333, 0.2169], ["Si", 0.8333, 0.6667, 0.2169], ["Si", 0.8333, 0.1667, 0.2169], ["C", 0.1667, 0.6667, 0.2304], ["C", 0.3333, 0.0, 0.2304], ["C", 0.1667, 0.1667, 0.2304], ["C", 0.3333, 0.5, 0.2304], ["C", 0.5, 0.8333, 0.2304], ["C", 0.5, 0.3333, 0.2304], ["C", 0.6667, 0.6667, 0.2304], ["C", 0.8333, 0.0, 0.2304], ["C", 0.6667, 0.1667, 0.2304], ["C", 0.8333, 0.5, 0.2304], ["C", 0.0, 0.8333, 0.2304], ["C", 0.0, 0.3333, 0.2304], ["H", 0.1667, 0.6667, 0.2535], ["H", 0.3333, 0.0, 0.2535], ["H", 0.1667, 0.1667, 0.2535], ["H", 0.3333, 0.5, 0.2535], ["H", 0.5, 0.8333, 0.2535], ["H", 0.5, 0.3333, 0.2535], ["H", 0.6667, 0.6667, 0.2535], ["H", 0.8333, 0.0, 0.2535], ["H", 0.6667, 0.1667, 0.2535], ["H", 0.8333, 0.5, 0.2535], ["H", 0.0, 0.8333, 0.2535], ["H", 0.0, 0.3333, 0.2535], ["O", 0.0409, 0.5217, 0.68], ["Sc", 0.9934, 0.8372, 0.6533], ["Sc", 0.2234, 0.6315, 0.8793], ["Sc", 0.277, 0.566, 0.8041], ["Sc", 0.1047, 0.4451, 0.7165], ["O", 0.5033, 0.0152, 0.6246], ["N", 0.3852, 0.0779, 0.8159], ["O", 0.7809, 0.2181, 0.9041], ["Sc", 0.0923, 0.2455, 0.7697], ["N", 0.1696, 0.8916, 0.7564], ["O", 0.1673, 0.3411, 0.6255], ["Sc", 0.8688, 0.9115, 0.8295], ["O", 0.6519, 0.6479, 0.9138], ["N", 0.0533, 0.9106, 0.8424], ["Sc", 0.5737, 0.8275, 0.7792], ["Hf", 0.0364, 0.7179, 0.8263], ["Sc", 0.6411, 0.5866, 0.8206], ["N", 0.4861, 0.4964, 0.6295], ["O", 0.7399, 0.3354, 0.6808], ["Sc", 0.3443, 0.5107, 0.9411], ["O", 0.8991, 0.1046, 0.8487], ["O", 0.6748, 0.8331, 0.965], ["O", 0.6652, 0.3352, 0.9653], ["O", 0.3819, 0.6009, 0.8978], ["N", 0.2873, 0.7278, 0.7172], ["Sc", 0.1666, 0.5091, 0.649], ["O", 0.6836, 0.3304, 0.6259], ["O", 0.3286, 0.6562, 0.9644], ["N", 0.7099, 0.2169, 0.8459], ["O", 0.8834, 0.6549, 0.6823], ["N", 0.8097, 0.4901, 0.9123], ["Sc", 0.8415, 0.3921, 0.8768], ["N", 0.0359, 0.3279, 0.8035], ["Sc", 0.9617, 0.8585, 0.7671], ["N", 0.2555, 0.0452, 0.9093], ["N", 0.6746, 0.8421, 0.6273], ["O", 0.2264, 0.2427, 0.8507], ["O", 0.9586, 0.2737, 0.7401], ["Sc", 0.0018, 0.661, 0.9372], ["Sc", 0.7728, 0.6203, 0.8829], ["Sc", 0.6574, 0.4959, 0.942], ["O", 0.8879, 0.5762, 0.8514], ["Sc", 0.516, 0.6794, 0.6496], ["Hf", 0.7312, 0.0695, 0.8759], ["Hf", 0.4397, 0.4399, 0.7686], ["N", 0.2753, 0.4613, 0.6815], ["N", 0.2491, 0.4709, 0.7559], ["O", 0.8548, 0.7334, 0.8009], ["Sc", 0.4083, 0.5981, 0.7147], ["O", 0.9991, 0.495, 0.6243], ["N", 0.8285, 0.6734, 0.9616], ["Sc", 0.3223, 0.9902, 0.6452], ["Sc", 0.2136, 0.723, 0.7592], ["O", 0.336, 0.6696, 0.6265], ["O", 0.7127, 0.749, 0.8537], ["O", 0.184, 0.3321, 0.9632], ["Sc", 0.8155, 0.3125, 0.9429], ["O", 0.9149, 0.9443, 0.6796], ["O", 0.3334, 0.1691, 0.627], ["O", 0.2831, 0.5127, 0.8444], ["O", 0.0138, 0.5585, 0.7382], ["Sc", 0.3799, 0.4118, 0.8746], ["Sc", 0.2068, 0.1652, 0.9375], ["Hf", 0.6609, 0.1664, 0.6562], ["Sc", 0.0695, 0.692, 0.7029], ["O", 0.9453, 0.7992, 0.906], ["N", 0.4971, 0.616, 0.795], ["O", 0.3765, 0.7953, 0.7911], ["O", 0.0011, 0.034, 0.7909], ["O", 0.9979, 0.9997, 0.9619], ["N", 0.572, 0.4435, 0.8569], ["Sc", 0.9544, 0.423, 0.7735], ["Sc", 0.5827, 0.7552, 0.8869], ["O", 0.1558, 0.8272, 0.6249], ["O", 0.3289, 0.1406, 0.9652], ["N", 0.4846, 0.1004, 0.7409], ["N", 0.2231, 0.7722, 0.8472], ["O", 0.8243, 0.1717, 0.6253], ["Sc", 0.0865, 0.3173, 0.8467], ["Sc", 0.8504, 0.4963, 0.6527], ["O", 0.8509, 0.6627, 0.6261], ["O", 0.6741, 0.948, 0.8122], ["N", 0.6746, 0.9612, 0.7441], ["O", 0.1524, 0.822, 0.9657], ["Hf", 0.8217, 0.8452, 0.9385], ["N", 0.5249, 0.4979, 0.7304], ["Sc", 0.1957, 0.0962, 0.8229], ["O", 0.3314, 0.3457, 0.9146], ["Hf", 0.847, 0.0103, 0.6448], ["O", 0.754, 0.9323, 0.9041], ["O", 0.4712, 0.0645, 0.6767], ["O", 0.0833, 0.6118, 0.7945], ["Hf", 0.7537, 0.9132, 0.7087], ["O", 0.5305, 0.901, 0.8686], ["Sc", 0.7068, 0.6155, 0.7092], ["Sc", 0.6985, 0.1583, 0.7404], ["O", 0.5758, 0.4038, 0.7959], ["N", 0.603, 0.7232, 0.6919], ["O", 0.985, 0.4933, 0.9634], ["Sc", 0.4218, 0.9122, 0.8316], ["O", 0.4928, 0.9956, 0.9641], ["N", 0.1847, 0.7483, 0.9097], ["O", 0.4954, 0.4976, 0.9657], ["O", 0.1806, 0.8909, 0.681], ["Hf", 0.1386, 0.8794, 0.8852], ["Sc", 0.5642, 0.2802, 0.8304], ["Sc", 0.7994, 0.1639, 0.8127], ["O", 0.2772, 0.2214, 0.7754], ["Hf", 0.3483, 0.0755, 0.7714], ["O", 0.0433, 0.428, 0.8758], ["Sc", 0.3228, 0.3377, 0.6505], ["Sc", 0.3616, 0.9487, 0.7107], ["N", 0.0107, 0.9991, 0.6263], ["Sc", 0.321, 0.9428, 0.9401], ["O", 0.7467, 0.0638, 0.68], ["O", 0.7554, 0.26, 0.7792], ["O", 0.8351, 0.1711, 0.9651], ["O", 0.8328, 0.7973, 0.7327]]}, "definitions": "The barrier for holes is the channel's valence edge less the insulator's, and that for electrons is the insulator's conduction edge less the channel's. By our own rule, the glass's valence edge passes over one filled level for every 20 anions, which in oxides usually puts it 0.2 to 0.7 eV under the highest, and with nitrogen can put it further. Its conduction edge passes over up to as many empty levels that are spread over fewer than ten atoms.", "run_times": ["r²SCAN and HSE06 on the channel's crystal (8 atoms): 8 s on 16 vCPUs (Intel Xeon).", "melt, quench and vibrations of the glass with PET-MAD, 6 runs (108 atoms): 2,408 to 2,634 s each on 4 vCPUs (AMD EPYC).", "r²SCAN relaxation of the glass in the DFT code, 6 runs (108 atoms): 141 to 723 s each on 16 vCPUs (AMD EPYC, Intel Xeon).", "levels of the glass in the DFT code, once with HSE06 and twice with dielectric-dependent PBE0, 6 runs (108 atoms): 315 to 1,422 s each on 16 vCPUs (AMD EPYC, Intel Xeon).", "melt and quench of the insulator on the channel with PET-MAD, 10 runs (286 atoms): 1,500 to 2,604 s each on 16 vCPUs (AMD EPYC).", "r²SCAN relaxation of the stack in the DFT code, 10 runs (382 atoms): 247 to 513 s each on 16 vCPUs (AMD EPYC, Intel Xeon)."]}